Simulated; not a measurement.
{"formula": "PbInNpCl6", "space_group": "P-31c", "property": "electric field gradients and quadrupole couplings", "method": {"name": "r²SCAN+U (U = 1 eV on Np)", "program": "dft", "known_error": "In our tests on 74 crystals, none a known magnet or with a U, 83 quadrupole couplings lay typically 10% from the measured ones, but small ones can be far off, and in four salts with nearly degenerate d orbitals Fe's Mössbauer splittings were mostly 1.6 to 3 times too large."}, "notes": ["The gradients are for atoms at rest. Vzz is the tensor's principal value of largest size. A coupling is the size of eQVzz/h, for the isotope's tabulated quadrupole moment Q (Stone, IAEA, INDC(NDS)-0833, 2021).", "Spin–orbit coupling is left out, which can move the gradients at and beside Pb, In and Np. In our tests it moved some heavy elements' by next to nothing, and Bi's in Bi₂Se₃ by over half.", "We haven't compared a gradient at Pb with measurement, so the known error doesn't cover it.", "The gradients are those of the magnetic state, whose order, uneven filling of the orbitals or slight distortion can give a site a gradient or an asymmetry that the structure's symmetry forbids. Where it makes a site's atoms differ, the largest is given. An NQR line leaves out the hyperfine field of that order, which would split it.", "The remaining notes are on the crystal's structure and ground state.", "The ground state's moments on neptunium are the spins alone, without the orbital moments that spin–orbit coupling brings. The real moments on neptunium, and their order, may be quite different, or they may vanish.", "With spin–orbit coupling a gap in r²SCAN+U is usually too narrow, so it needn't be nearer the real one than the gap without.", "r²SCAN+U can choose the wrong magnetic order, or give one to a crystal that really has none."], "caution": "The crystal's structure or ground state is in some doubt; see the notes after the results.", "structure": {"cell": {"a": 7.4, "c": 13.184}, "sites": [["Pb", "2c", "1/3", "2/3", 0.25], ["In", "2b", 0, 0, 0], ["Np", "2d", "2/3", "1/3", 0.25], ["Cl", "12i", 0.0144, 0.3727, 0.6308]], "relaxed_in": "r²SCAN+U (U = 1 eV on Np)", "starting_structure": "a calculated one from the Alexandria database"}, "values": {"sites": {"Pb": {"Vzz_1e21_V_per_m2": 3.85, "asymmetry": 0.0}, "In": {"Vzz_1e21_V_per_m2": 0.62, "asymmetry": 0.0, "isotope": "115In", "quadrupole_coupling_size_MHz": 11.5, "highest_NQR_line_MHz": 1.92}, "Np": {"Vzz_1e21_V_per_m2": null}, "Cl": {"Vzz_1e21_V_per_m2": -4.94, "asymmetry": 0.49, "Vzz_axis": "at 79° to its shortest bond (to Np)", "isotope": "35Cl", "quadrupole_coupling_size_MHz": 9.77, "highest_NQR_line_MHz": 5.07}}}, "ground_state": {"method": "r²SCAN+U", "program": "dft", "energy_above_hull_meV_per_atom": 62, "magnetic_order": "ferromagnetic", "kind_of_order_is_decided_in_this_method": false}, "notes_on_the_results": {"notes": ["In 10²¹ V/m², Vzz comes out as −1.19 (asymmetry 0.00) at Np. That isn't given as a value, since the f shell may be partly filled, and this calculation can't be relied on for which of its orbitals are filled.", "By Löwdin's projections, Cl's p orbital along the axis of Vzz holds 1.89 electrons, and the two across it 1.78 each on average. These counts move charge from anions to cations, so they compare only between sites with like neighbours, and to about 0.03 electron. In our tests an imbalance of under 0.2 electron followed the gradient poorly.", "The remaining notes are on the crystal's structure and ground state.", "The magnetic order is undecided, since the lowest states are too close to rank with confidence. The spins lie 7.4 Å or more apart and hardly couple, so they would be paramagnetic at all but the lowest temperatures.", "The gap depends on the order: in r²SCAN+U and on the same k-points, another state, with opposed spins and no net moment, has a gap that is 0.07 eV wider.", "The electrons with a U may settle in several states, and this is the lowest that a search found in this cell."]}, "run_times": {"this_property": ["r²SCAN+U single point with electric field gradients (18 atoms, 75 k-points, spin-polarised): 26 s on 16 vCPUs (Intel Xeon).", "r²SCAN+U single point (18 atoms, 75 k-points, spin-polarised): 41 s on 16 vCPUs (Intel Xeon).", "Together these used 18 vCPU-minutes."]}}